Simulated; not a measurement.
{"property": "hyperfine couplings of a paramagnetic defect, as ESR and ENDOR would see them", "host": "SiGe, ordered as zinc blende (the real alloy is random)", "formula": "SiGe", "defect": "an interstitial Fe", "symbol": "Fe_i", "charge": 1, "spin_S": "3/2", "method": "Every coupling is calculated by DFT, and not measured, in the plane-wave PAW program VASP 6.6.1 (a patched build), with the tensors as in Szász, Hornos, Marsman and Gali (Phys. Rev. B 88, 075202). Each is under its method's name: the screened hybrid HSE06; DD-PBE0, an unscreened hybrid with a share of 1/ε∞ = 0.081 of exact exchange (with ε∞ from HSE06 in our DFT code); the meta-GGA r²SCAN; or the GGA PBEsol. With less exact exchange a trapped carrier tends to spread further. The cell has 216 sites, on r²SCAN's lattice from our DFT code, with the Γ point alone, a cutoff of 400 eV and the PAW files Fe_pv, Ge_GW and Si_GW. The starting structure and the spin came from an earlier search over sites, shapes and spins, in r²SCAN and HSE06 in our DFT code. HSE06 relaxed it at that spin, aiming at forces under 0.05 eV/Å. Each method was then made self-consistent at that one structure and spin, from HSE06's orbitals. To show the one k-point's error, which is probably smaller in the hybrids, PBEsol was also run on a 2×2×2 Monkhorst–Pack mesh. The contact term includes VASP's perturbative term for the core's polarisation at Fe, which VASP finds with a GGA's potential in every method. It leaves out the frozen core's polarisation at Ge and Si. No quadrupole coupling is given for Ge, as the field gradient there depends too much on the PAW file or on spin–orbit coupling. No zero-field splitting is given, since this method can't give one for spins on heavier atoms or on separate anions. The calculation is scalar-relativistic, with no spin–orbit coupling, and so has no g shift and no orbital term. It has no vibrations either. Nuclear spins, moments and abundances are from EasySpin's table, after Stone (IAEA INDC(NDS)-0658 and 0650).", "lab_check": "For transition-metal guests' own nuclei, the method missed its check against 28 measured couplings: HSE06's median error in a coupling's size was 39%, with 8 within 30%. DD-PBE0's was 39%, r²SCAN's 51% and PBEsol's 48%. Even the 16 d³ and d⁵ ions of V to Fe, which have little orbital moment, were all too small in size in HSE06, by 30 to 57%. The 5 d⁷ and d⁸ ions of Co, Ni and Cu, whose orbital term is left out, were all too large, by 15 to 216%. For nuclei other than transition-metal guests' own, the method passed its check against 73 measured couplings of 45 centres: HSE06's median error in a coupling's size was 7%, with 65 within 30%. DD-PBE0's was 7%, r²SCAN's 10% and PBEsol's 19%. HSE06's median error in 16 measured quadrupole couplings' sizes was 8%, and 58 of 71 centres had the point group of their source's model. Signs weren't checked, and many of the measured values were read from abstracts or from others' tables. Another 8 measured centres have no finished calculation.", "known_error": "In tests in HSE06 on a few centres, the largest coupling of the atom with the most spin changed by up to 7% in a cell twice as large (5 centres, in SiC, AlN, Si₃N₄ and HfO₂), by up to 3% with a higher cutoff and finer grids (9 centres), and by under 1% when relaxed further (10). In the first two of those tests, weaker couplings changed by up to 11% and 6%. All of those were at the Γ point. For five more centres in smaller cells of InGaZnO₄, In₂O₃ and ZnO, three of them at a mean-value point, the higher cutoff and finer grids changed none by over 4%. In narrower gaps the spin reaches further, and the errors are larger: for Se⁺ in Si, in PBEsol, 512 sites on a mesh changed the nearest Si's coupling by about 20%, and a weaker one by over a factor of two. Each PAW file was tested on a few small radicals or free ions, against all-electron X2C in PySCF in the same functional, with the coupling's operator by our own code. Each isotope below has VASP's error in a for the worst test with s-like spin, and for the worst with pure p or d spin, whose a comes from polarisation alone, where there was such a test. Those errors are percentages of the all-electron HSE06 value, and a positive one lies on the side away from zero. With p or d spin, much of r²SCAN's and PBEsol's difference from HSE06 in a is this error in the core's treatment, so b and the atoms' spins compare the functionals more fairly. The field gradients weren't tested in that way. Quadrupole couplings of B, Zn, Ga, Ge and In may be somewhat off. Searching 47 defects again, with three times the random moves, found a state that was over 0.1 eV lower at 5 of their 154 stable charges (3%), all in oxides.", "definitions": "Couplings are for H = S·A·I, with the state's whole spin S, and include the sign of the isotope's magnetic moment. The isotropic part a is the contact term. The axial part b is half of the dipolar principal value of largest size, so an axial tensor has a + 2b along its axis and a − b across it. At g = 2, 28.0 MHz splits a line by 1 mT. Vzz is the electric field gradient's principal value of largest size, and η is |Vxx − Vyy|/|Vzz|. In the methods other than HSE06, b and Vzz are from the principal values whose axes lie nearest to HSE06's. An atom's spin is the net spin, in electrons, of all the space that is nearer to it than to any other atom, so a vacancy's is shared among its neighbours. The parts by angular momentum are those within its PAW sphere, which misses much of a diffuse orbital and can take in some of a neighbour's. Places are in Å from the defect's middle. They and the axes are in the Cartesian frame of the primitive cell below. A small v is a vacancy.", "notes": ["In PBEsol on the mesh a level is partly filled, or a filled one lies above an empty one, so there the state isn't a gapped ground state at this spin.", "Spin lies in the d shell of Fe. Except in high-spin d⁵ and octahedral d³, the missing orbital term can change its couplings by up to a factor of three, or even their sign."], "structure_in_HSE06": {"in_words": "One Fe lies between the sites, with 4 Si at 2.45 to 2.50 Å and 6 Ge at 2.77 to 2.85 Å.", "atoms_as_element_x_y_z_spin": ["Fe 0.00 0.00 0.00 2.81", "Si -1.37 -1.43 -1.44 0.02", "Si 1.44 -1.43 1.37 0.02", "Si 1.44 1.38 -1.44 0.02", "Si -1.44 1.46 1.44 0.00", "Ge -2.77 0.01 0.00 0.01", "Ge 0.00 0.01 2.77 0.01", "Ge 0.00 2.78 0.00 0.01", "Ge 0.02 -2.84 -0.02 -0.02", "Ge 2.85 -0.02 -0.02 -0.02", "Ge 0.02 -0.02 -2.85 -0.02"]}, "spin_on_all_atoms_by_element": {"HSE06": {"Fe": 2.81, "Ge": 0.03, "Si": 0.16}, "DD-PBE0": {"Fe": 2.56, "Ge": 0.15, "Si": 0.28}, "r²SCAN": {"Fe": 2.64, "Ge": 0.12, "Si": 0.25}, "PBEsol": {"Fe": 2.16, "Ge": 0.34, "Si": 0.51}, "PBEsol on the mesh": {"Fe": 2.26, "Ge": 0.29, "Si": 0.44}}, "isotopes": {"⁵⁷Fe": {"I": "1/2", "γ/2π_MHz/T": 1.379, "natural_abundance_percent": 2.119, "tests_on_radicals": {"with pure d spin": {"all_electron_a_in_HSE06_MHz": -40.0, "VASP's_error_percent": {"HSE06": -3, "r²SCAN": 23, "PBEsol": 2}}}}, "²⁹Si": {"I": "1/2", "γ/2π_MHz/T": -8.465, "natural_abundance_percent": 4.6832, "tests_on_radicals": {"with s-like spin": {"all_electron_a_in_HSE06_MHz": -416, "VASP's_error_percent": {"HSE06": 1, "r²SCAN": -5, "PBEsol": 2}}, "with pure p spin": {"all_electron_a_in_HSE06_MHz": -145, "VASP's_error_percent": {"HSE06": 3, "r²SCAN": -15, "PBEsol": 8}}, "VASP's_error_in_b_in_HSE06_percent": -1}}, "⁷³Ge": {"I": "9/2", "γ/2π_MHz/T": -1.49, "Q_barn": -0.19, "natural_abundance_percent": 7.73, "tests_on_radicals": {"with s-like spin": {"all_electron_a_in_HSE06_MHz": -209, "VASP's_error_percent": {"HSE06": 1, "r²SCAN": -2, "PBEsol": 1}}, "with pure p spin": {"all_electron_a_in_HSE06_MHz": -60.2, "VASP's_error_percent": {"HSE06": -3, "r²SCAN": -14, "PBEsol": 0}}, "VASP's_error_in_b_in_HSE06_percent": 1}}}, "about_the_shells": "No symmetry was imposed on the runs. The approximate point group has those of the crystal's operations that keep the nearby atoms within 0.07 Å (0.2 Å in a flexible network, if its bonds match), and the main spins and their couplings within 15%, in HSE06 or on a mesh if one was run. Spins and tensors are averaged over it, since the supercell and its k-point often have less symmetry than the defect. Where they split like nuclei by more than that, the group found is too low. A shell is the nuclei of one element that lie about as far from the defect's middle and whose principal values match within about 5% of the largest, by symmetry or by chance. Its values are their mean, and its place, neighbours and axis are those of one of them. Only the defect's own atoms, those with the most spin and the most strongly coupled are given, and none that lies nearly as close to the defect's image in the next cell. The values are for one frozen structure, whose spin can be gathered on fewer atoms than ESR finds. A real centre that hops or tunnels between like distortions shows their average, and one on another of the host's sites may differ.", "approximate_point_group": "C3v", "shells": [{"nucleus": "⁵⁷Fe", "count": 1, "role": "the defect's own and the one with the most spin in HSE06", "place_Å": "0.00 0.00 0.00", "neighbours": "4 Si at 2.45 to 2.50 Å and 6 Ge at 2.77 to 2.85 Å", "spin_on_each_atom": {"HSE06": 2.813, "DD-PBE0": 2.565, "r²SCAN": 2.638, "PBEsol": 2.16, "PBEsol on the mesh": 2.263}, "spin_in_its_sphere_in_HSE06": {"s": 0.017, "p": 0.016, "d": 2.732}, "isotropic_a_MHz": {"HSE06": -14.4, "DD-PBE0": -12.7, "r²SCAN": -9.78, "PBEsol": -10.9, "PBEsol on the mesh": -11.0}, "core's_part_of_a_in_HSE06_MHz": -30.3, "axial_b_MHz": {"HSE06": 2.28, "DD-PBE0": 2.17, "r²SCAN": 1.82, "PBEsol": 0.68, "PBEsol on the mesh": 0.95}, "principal_values_in_HSE06_MHz": [-16.7, -16.7, -9.89], "axis_of_b_in_HSE06": "0.58 -0.58 -0.58"}, {"nucleus": "²⁹Si", "count": 1, "place_Å": "-1.44 1.46 1.44", "from_the_nearest_atom_with_the_most_spin_Å": 2.5, "neighbours": "4 Ge at 2.38 to 2.44 Å and 1 Fe at 2.50 Å", "spin_on_each_atom": {"HSE06": 0.004, "DD-PBE0": 0.019, "r²SCAN": 0.013, "PBEsol": 0.038, "PBEsol on the mesh": 0.035}, "spin_in_its_sphere_in_HSE06": {"s": -0.002, "p": -0.002, "d": 0.003}, "isotropic_a_MHz": {"HSE06": 5.26, "DD-PBE0": 4.27, "r²SCAN": 2.79, "PBEsol": 1.91, "PBEsol on the mesh": 1.13}, "axial_b_MHz": {"HSE06": 0.89, "DD-PBE0": 1.03, "r²SCAN": 1.17, "PBEsol": 0.97, "PBEsol on the mesh": 1.0}, "principal_values_in_HSE06_MHz": [7.04, 4.36, 4.36], "axis_of_b_in_HSE06": "0.58 -0.58 -0.58"}, {"nucleus": "⁷³Ge", "count": 3, "place_Å": "0.00 2.78 0.00", "from_the_nearest_atom_with_the_most_spin_Å": 2.78, "neighbours": "4 Si at 2.40 to 2.47 Å and 1 Fe at 2.78 Å", "spin_on_each_atom": {"HSE06": 0.012, "DD-PBE0": 0.021, "r²SCAN": 0.017, "PBEsol": 0.009, "PBEsol on the mesh": 0.013}, "spin_in_its_sphere_in_HSE06": {"s": 0.003, "p": 0.008}, "isotropic_a_MHz": {"HSE06": -3.48, "DD-PBE0": -3.28, "r²SCAN": -3.63, "PBEsol": -2.76, "PBEsol on the mesh": -3.28}, "axial_b_MHz": {"HSE06": -0.48, "DD-PBE0": -0.61, "r²SCAN": -0.59, "PBEsol": -0.39, "PBEsol on the mesh": -0.39}, "principal_values_in_HSE06_MHz": [-4.44, -3.04, -2.95], "axis_of_b_in_HSE06": "0.71 0.05 -0.71"}, {"nucleus": "²⁹Si", "count": 3, "place_Å": "4.20 -1.41 -1.42", "from_the_nearest_atom_with_the_most_spin_Å": 4.65, "neighbours": "4 Ge at 2.40 Å", "spin_on_each_atom": {"HSE06": 0.006, "DD-PBE0": 0.007, "r²SCAN": 0.007, "PBEsol": 0.009, "PBEsol on the mesh": 0.009}, "spin_in_its_sphere_in_HSE06": {"s": 0.001, "p": 0.003}, "isotropic_a_MHz": {"HSE06": -3.14, "DD-PBE0": -3.38, "r²SCAN": -3.81, "PBEsol": -3.59, "PBEsol on the mesh": -4.24}, "axial_b_MHz": {"HSE06": -0.39, "DD-PBE0": -0.46, "r²SCAN": -0.44, "PBEsol": -0.6, "PBEsol on the mesh": -0.46}, "principal_values_in_HSE06_MHz": [-3.92, -2.78, -2.7], "axis_of_b_in_HSE06": "0.71 -0.50 -0.50"}, {"nucleus": "⁷³Ge", "count": 1, "place_Å": "-2.82 2.83 2.82", "from_the_nearest_atom_with_the_most_spin_Å": 4.89, "neighbours": "4 Si at 2.38 to 2.40 Å", "spin_on_each_atom": {"HSE06": 0.019, "DD-PBE0": 0.031, "r²SCAN": 0.032, "PBEsol": 0.024, "PBEsol on the mesh": 0.024}, "spin_in_its_sphere_in_HSE06": {"s": 0.002, "p": 0.013}, "isotropic_a_MHz": {"HSE06": -2.41, "DD-PBE0": -1.5, "r²SCAN": -2.1, "PBEsol": 0.66, "PBEsol on the mesh": 0.18}, "axial_b_MHz": {"HSE06": -0.47, "DD-PBE0": -0.79, "r²SCAN": -0.81, "PBEsol": -0.64, "PBEsol on the mesh": -0.6}, "principal_values_in_HSE06_MHz": [-3.35, -1.93, -1.93], "axis_of_b_in_HSE06": "0.58 -0.58 -0.58"}, {"nucleus": "⁷³Ge", "count": 3, "place_Å": "0.02 -2.84 -0.02", "from_the_nearest_atom_with_the_most_spin_Å": 2.84, "neighbours": "4 Si at 2.40 to 2.44 Å and 1 Fe at 2.84 Å", "spin_on_each_atom": {"HSE06": -0.018, "DD-PBE0": -0.013, "r²SCAN": -0.019, "PBEsol": -0.007, "PBEsol on the mesh": -0.003}, "spin_in_its_sphere_in_HSE06": {"s": 0.002, "p": -0.013, "d": 0.002}, "isotropic_a_MHz": {"HSE06": -2.75, "DD-PBE0": -3.1, "r²SCAN": -2.84, "PBEsol": -3.28, "PBEsol on the mesh": -3.69}, "axial_b_MHz": {"HSE06": 0.23, "DD-PBE0": 0.26, "r²SCAN": 0.31, "PBEsol": 0.29, "PBEsol on the mesh": 0.13}, "principal_values_in_HSE06_MHz": [-3.01, -2.95, -2.3], "axis_of_b_in_HSE06": "0.71 0.00 0.71"}, {"nucleus": "²⁹Si", "count": 3, "place_Å": "-1.38 -4.18 1.38", "from_the_nearest_atom_with_the_most_spin_Å": 4.62, "neighbours": "4 Ge at 2.40 Å", "spin_on_each_atom": {"HSE06": 0.004, "DD-PBE0": 0.005, "r²SCAN": 0.005, "PBEsol": 0.006, "PBEsol on the mesh": 0.007}, "spin_in_its_sphere_in_HSE06": {"s": 0.001, "p": 0.002}, "isotropic_a_MHz": {"HSE06": -2.23, "DD-PBE0": -2.27, "r²SCAN": -2.46, "PBEsol": -1.98, "PBEsol on the mesh": -3.09}, "axial_b_MHz": {"HSE06": -0.31, "DD-PBE0": -0.38, "r²SCAN": -0.36, "PBEsol": -0.36, "PBEsol on the mesh": -0.35}, "principal_values_in_HSE06_MHz": [-2.84, -1.97, -1.87], "axis_of_b_in_HSE06": "0.49 0.72 -0.49"}, {"nucleus": "²⁹Si", "count": 6, "place_Å": "-4.14 -1.41 1.38", "from_the_nearest_atom_with_the_most_spin_Å": 4.58, "neighbours": "4 Ge at 2.40 Å", "spin_on_each_atom": {"HSE06": 0.004, "DD-PBE0": 0.006, "r²SCAN": 0.005, "PBEsol": 0.008, "PBEsol on the mesh": 0.009}, "spin_in_its_sphere_in_HSE06": {"p": 0.001}, "isotropic_a_MHz": {"HSE06": -1.64, "DD-PBE0": -1.67, "r²SCAN": -1.95, "PBEsol": -1.74, "PBEsol on the mesh": -2.96}, "axial_b_MHz": {"HSE06": -0.28, "DD-PBE0": -0.35, "r²SCAN": -0.33, "PBEsol": -0.37, "PBEsol on the mesh": -0.32}, "principal_values_in_HSE06_MHz": [-2.2, -1.44, -1.29], "axis_of_b_in_HSE06": "0.72 0.51 -0.46"}], "agreement_between_methods": {"about": "Each is against HSE06. The overlap is 1 − Σ|s − s′|/Σ(|s| + |s′|) over all atoms, and is 1 where their spins are the same. The counts and the mean are over the shells above that have a principal value of 5 MHz or more in HSE06, and the mean is of the changes' sizes, in the principal value whose axis lies nearest to that of HSE06's largest.", "DD-PBE0": {"overlap_of_the_atoms'_spins": 0.92, "shells_with_the_same_sign_of_a": "2 of 2", "same_strongest_shell": true, "mean_change_in_the_largest_principal_value_percent": 11}, "r²SCAN": {"overlap_of_the_atoms'_spins": 0.94, "shells_with_the_same_sign_of_a": "2 of 2", "same_strongest_shell": true, "mean_change_in_the_largest_principal_value_percent": 29}, "PBEsol": {"overlap_of_the_atoms'_spins": 0.78, "shells_with_the_same_sign_of_a": "2 of 2", "same_strongest_shell": true, "mean_change_in_the_largest_principal_value_percent": 38}}, "host_crystal": {"space_group": "F-43m", "primitive_cell_Å": ["2.7734 -2.7734 0.0000", "-2.7734 0.0000 -2.7734", "2.7734 2.7734 0.0000"], "supercell_matrix": [[3, 6, 3], [3, 0, 3], [3, 0, -3]], "nearest_image_Å": 16.6}, "run_times": ["a rough start in PBEsol or PBEsol+U, an HSE06 relaxation, and the couplings in HSE06 and then in the three other methods, and in PBEsol on a mesh, in VASP (217 atoms): 16,580 s on 32 vCPUs (AMD EPYC)."]}